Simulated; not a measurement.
{"formula": "ScMg2Co9", "space_group": "R-3m", "property": "electric field gradients and quadrupole couplings", "method": {"name": "r²SCAN", "program": "dft", "known_error": "In our tests on 74 crystals, none a known magnet or with a U, 83 quadrupole couplings lay typically 10% from the measured ones, but small ones can be far off, and in four salts with nearly degenerate d orbitals Fe's Mössbauer splittings were mostly 1.6 to 3 times too large."}, "notes": ["The gradients are for atoms at rest. Vzz is the tensor's principal value of largest size. A coupling is the size of eQVzz/h, for the isotope's tabulated quadrupole moment Q (Stone, IAEA, INDC(NDS)-0833, 2021). A site's number counts its element's sites in the structure's order.", "The gradients are those of the magnetic state, whose order, uneven filling of the orbitals or slight distortion can give a site a gradient or an asymmetry that the structure's symmetry forbids. Where it makes a site's atoms differ, the largest is given. An NQR line leaves out the hyperfine field of that order, which would split it.", "The remaining notes are on the crystal's structure and ground state.", "r²SCAN puts the magnetic metals Cr, Fe and Co too low in energy beside many of their compounds, so one that has been made can seem unstable, most of all where that element is among its competing phases.", "r²SCAN can give a metal moments that are too large, or that the real one lacks, and can choose the wrong order."], "caution": "Some of these results are doubtful; see the notes after them.", "values": {"sites": {"Sc": {"Vzz_1e21_V_per_m2": 3.75, "asymmetry": 0.0, "Vzz_axis": "along c", "isotope": "45Sc", "quadrupole_coupling_size_MHz": 20.0, "highest_NQR_line_MHz": 4.28}, "Mg": {"Vzz_1e21_V_per_m2": 0.17, "asymmetry": 0.0, "isotope": "25Mg", "quadrupole_coupling_size_MHz": 0.839, "highest_NQR_line_MHz": 0.252}, "Co1": {"Vzz_1e21_V_per_m2": 0.59, "asymmetry": 0.0, "isotope": "59Co", "quadrupole_coupling_size_MHz": 6.03, "highest_NQR_line_MHz": 1.29}, "Co2": {"Vzz_1e21_V_per_m2": -4.29, "asymmetry": 0.0, "isotope": "59Co", "quadrupole_coupling_size_MHz": 43.5, "highest_NQR_line_MHz": 9.33}, "Co3": {"Vzz_1e21_V_per_m2": -5.21, "asymmetry": 0.87, "isotope": "59Co", "quadrupole_coupling_size_MHz": 52.9, "highest_NQR_line_MHz": 10.4}}}, "structure": {"cell": {"a": 4.82, "c": 23.376}, "sites": [["Sc", "3a", 0, 0, 0], ["Mg", "6c", 0, 0, 0.1442], ["Co", "3b", 0, 0, 0.5], ["Co", "6c", 0, 0, 0.3341], ["Co", "18h", 0.1652, 0.8348, 0.2498]], "relaxed_in": "r²SCAN", "starting_structure": "a calculated one from the Alexandria database"}, "ground_state": {"method": "r²SCAN", "program": "dft", "energy_above_hull_meV_per_atom": 37, "magnetic_order": "ferromagnetic"}, "notes_on_the_results": {"notes": ["At Mg, Co1, Co2 and Co3, a coarser mesh of k-points may change the gradient by up to a quarter, or by 0.04 × 10²¹ V/m² where it is small.", "Where the asymmetry is near 1, Vzz's sign and axis say little."]}, "run_times": {"this_property": ["r²SCAN single point with electric field gradients, 2 runs (12 atoms, spin-polarised): 31 s (1,323 k-points) and 62 s (700 k-points) on 16 vCPUs."]}}